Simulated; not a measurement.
{"formula": "SiO2", "space_group": "P4_12_12", "property": "band gap under pressure", "method": {"name": "r²SCAN, from cells of slightly less and more volume with the shape and atoms relaxed, at 0 K", "program": "dft", "known_error": "In our tests of r²SCAN on nine mostly stiff crystals without moments, the gap's dE/d ln V was on average 1.0 eV from the measured one and its dE/dP 7 meV per GPa, though a soft crystal's error per GPa can be many times that."}, "notes": ["The remaining notes are on the crystal's structure and ground state.", "A real form can lie above another if it is made at high pressure or temperature. DFT can also misrank two forms, as r²SCAN puts rutile above anatase, and hcp Co above bcc.", "The gap in r²SCAN is typically 20 to 30% too narrow, by our tests."], "caution": "The crystal's structure or ground state is in some doubt; see the notes after the results.", "structure": {"cell": {"a": 4.982, "c": 6.921}, "sites": [["Si", "4a", 0.1979, 0.1979, 0], ["O", "8b", 0.1086, 0.7617, 0.4311]], "relaxed_in": "r²SCAN", "starting_structure": "a calculated one from the Materials Project"}, "values": {"gap_slope_with_pressure_meV_per_GPa": 139, "gap_slope_with_log_volume_eV": -2.06, "least_direct_gap_slope_with_log_volume_eV": -2.06, "hydrostatic_bulk_modulus_GPa": 14.8}, "measured": ["The measured bulk modulus is 11.5 ± 0.7 GPa, by x-ray diffraction under pressure, on a single crystal (Downs and Palmer, American Mineralogist, 1994).", "Another published value of the bulk modulus is 16.4 GPa, a Voigt–Reuss–Hill average, at room temperature, from elastic constants by Brillouin scattering, on a single crystal (assessed by Pabst and Gregorová, Ceramics – Silikáty, 2013).", "A bulk modulus that is fitted to volumes under pressure depends on how fast the fit lets it rise with pressure, and can be off by several per cent. At room temperature it also tends to lie below its value at 0 K.", "Crystals usually soften as they warm, so a modulus that is measured at room temperature tends to lie below the true one at 0 K.", "Measured: bulk modulus 16.4 GPa (α-cristobalite, 298 K, adiabatic)."], "ground_state": {"method": "r²SCAN", "program": "dft", "energy_above_hull_meV_per_atom": 7, "band_gap_eV": 6.34, "magnetic_order": "none"}, "notes_on_the_results": {"notes": ["With 2% less and more volume (steps of 0.02 in ln V), and the shape and atoms relaxed, the pressure changes by +0.30 and −0.29 GPa, which is a bulk modulus of 14.8 GPa. Each 1% of volume changes a by 0.29% and c by 0.41%.", "The r²SCAN gap changes by +41 meV when squeezed and by −41 meV when stretched, so dE/d ln V is −2.06 eV and dE/dP is 138.6 meV per GPa.", "The gap stays direct, so the least direct gap has nearly the same slope.", "The remaining notes are on the crystal's structure and ground state.", "The crystal's relaxation began in space group P2_12_12_1 with 24 atoms in the primitive cell, and ended within 0.03 Å of the higher symmetry of space group P4_12_12.", "The crystal lies 7 meV per atom above another structure of this formula, a measured one (COD 9005017) in space group P3_221."]}, "run_times": {"this_property": ["r²SCAN relaxation in a fixed cell, 5 runs (12 atoms, 216 k-points): from 7 s (3 steps) to 14 s (5 steps) on 16 vCPUs (AMD EPYC), summing to 45 s.", "r²SCAN single point with band energies, 3 runs (12 atoms, 64 k-points, bands at 29 k-points): 9 to 12 s each on 4 vCPUs (AMD EPYC), summing to 33 s.", "Together these used 14 vCPU-minutes."]}}